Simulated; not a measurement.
{"formula": "SmMgPt", "space_group": "P-62m", "property": "Bader charges", "method": {"name": "r²SCAN, with Bader's analysis of the density", "program": "our DFT code", "known_error": "In our tests on ten compounds of lanthanides with 4f in the core, our DFT code's charge on the lanthanide was 0.03 to 0.08 e higher than VASP's, and no other element's differed by more."}, "notes": ["Sites are numbered by element in the order of the structure's list, and are given only where an element's atoms differ by 0.05 e or more.", "A Bader charge is not an oxidation state: in a salt it's usually smaller, and in an alloy it also counts how the atoms share the space.", "Our own script averages the atoms' charges, and gives any maximum of the density on a bond between two like atoms of a non-metal or metalloid to those atoms.", "Electrons between the atoms, as in an electride, count as an atom's unless the density has a maximum there.", "The values leave out spin–orbit coupling.", "The remaining notes are on the crystal's structure and ground state.", "Sm is calculated as trivalent, with its 4f electrons held in the core, so their moment and levels are left out. Its PAW file is pslibrary's, regenerated with an added f projector that was set by agreement with VASP.", "The ground state's values with spin–orbit coupling are our DFT code's without it, plus the changes that VASP finds in r²SCAN, since our DFT code can't add it with our PAW files that hold 4f electrons in the core."], "structure": {"cell": {"a": 7.466, "c": 4.092}, "sites": [["Sm", "3f", 0.4119, 0, 0], ["Mg", "3g", 0.7588, 0, 0.5], ["Pt", "1a", 0, 0, 0], ["Pt", "2d", "1/3", "2/3", 0.5]], "relaxed_in": "r²SCAN", "starting_structure": "a measured one from the Crystallography Open Database"}, "values": {"mean_charges_e": {"Sm": 1.46, "Mg": 1.42, "Pt": -2.88}, "charges_of_unlike_sites_e": {"Pt1": -3.45, "Pt2": -2.59}, "mean_basin_volumes_Å3": {"Sm": 19.8, "Mg": 7.3, "Pt": 38.7}}, "ground_state": {"method": "r²SCAN", "program": "our DFT code", "energy_above_hull_meV_per_atom": 0, "magnetic_order_without_4f_moments": "none"}, "run_times": {"this_property": ["Our DFT code, r²SCAN single point with Bader charges (9 atoms, 588 k-points): 37 s on 4 vCPUs (AMD EPYC)."]}}